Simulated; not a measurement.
{"formula": "W2Ir5Pt", "space_group": "Amm2", "property": "orbital make-up of the electronic states", "method": {"name": "r²SCAN, with Löwdin's projections of the states", "program": "our DFT code", "known_error": "In our tests on 61 crystals, our DFT code and VASP agreed within 0.05 eV on a centre and 1 point on a share nine times in ten, but another choice of orbitals often changes a share by 10 to 60% of itself, and typically moves a centre by 0.1 eV, or by 0.3 for an early metal's d and 0.7 for a metal's p."}, "notes": ["Our DFT code projects the states on free atoms' orbitals, made orthogonal by Löwdin's method, and our own script averages over energy, so counts and shares are approximate.", "A shell's centre is the mean energy of the middle 80% of its filled states, over all its element's atoms, and its marks are the means around their 10% and 90% points. Its count includes its share of the bonds, so a formally empty shell has one too.", "Energies are from the Fermi level, and states are counted down to −12 eV, or −17 for W 5d. A shell may have gaps between its marks, so its centre is a mean and needn't be a level. Weight in a distant band can pull a mark far out, and the centre too.", "Densities of states are of both spins, and are converged to about 5%, except beside narrow peaks and in dips. Those at the Fermi level are averaged over about 0.1 eV, so beside a steep edge they take in its tail.", "The rest of the states lies in shells that aren't named, such as most elements' outer s, or in no orbital, as between the atoms. Most metals' empty p shells aren't projected on, so their neighbours' counts and shares take in part of that weight.", "These states are calculated without spin–orbit coupling, which would split Ir 5d, Pt 5d and W 5d."], "values": {"filled_shells": {"W 5d": {"electrons_per_atom": 4.8, "centre_eV": -4.09, "lower_mark_eV": -7.3, "upper_mark_eV": -1.3}, "Ir 5d": {"electrons_per_atom": 7.9, "centre_eV": -4.14, "lower_mark_eV": -7.0, "upper_mark_eV": -1.4}, "Pt 5d": {"electrons_per_atom": 8.8, "centre_eV": -4.93, "lower_mark_eV": -7.3, "upper_mark_eV": -1.9}}, "states_at_the_fermi_level_per_eV_per_atom": 0.6, "mean_states_per_eV_per_atom_in_ranges_from_the_fermi_level": {"−1.5 to 0 eV": 0.49, "−0.3 to 0 eV": 0.57, "0 to 0.3 eV": 0.58, "0 to 1.5 eV": 0.91}, "shares_at_the_fermi_level_percent": {"Ir 5d": 61, "W 5d": 23, "Pt 5d": 10, "the rest": 6}, "states_at_the_fermi_level_per_eV_per_atom_of_its_element": {"W 5d": 0.55, "Ir 5d": 0.58, "Pt 5d": 0.49}}, "structure": {"cell": {"a": 4.415, "b": 5.535, "c": 9.541}, "sites": [["W", "2a", 0, 0, 0], ["W", "2b", 0.5, 0, 0.3287], ["Ir", "2a", 0, 0, 0.4991], ["Ir", "4d", 0, 0.2473, 0.2476], ["Ir", "4e", 0.5, 0.2469, 0.5793], ["Pt", "2b", 0.5, 0, 0.8322]], "relaxed_in": "r²SCAN", "starting_structure": "a calculated one from the Open Quantum Materials Database"}, "ground_state": {"method": "r²SCAN", "program": "our DFT code", "energy_above_hull_meV_per_atom": 48, "magnetic_order": "none"}, "notes_on_the_results": {"notes": ["Within 1.5 eV of the Fermi level the density of states, per eV and atom and averaged over about 0.1 eV, is highest (1.23) at +0.45 eV. Within 1.5 eV of the Fermi level it is lowest (0.38) at −1.00 eV."]}, "run_times": {"this_property": ["Our DFT code, r²SCAN single point with density of states (8 atoms, 8×8×8 k-mesh, 2,940-point k-mesh for the density of states): 47 s on 16 vCPUs (AMD EPYC)."]}}